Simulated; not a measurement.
{"formula": "EuGa2Se4", "space_group": "Fddd", "property": "relaxed structure and ground state", "method": {"name": "optB86b-vdW", "program": "VASP 6.6.1", "in_general": "The crystal is relaxed with density functional theory in VASP, a plane-wave PAW code, using optB86b-vdW, a nonlocal van der Waals functional, with spin. DFT starts from a learned potential's guess (PET-MAD or PET-OMat) where that lies near the starting structure, and from the starting structure too where the guess goes far. A few collinear magnetic orders are tried wherever a moment survives, and the relaxation keeps the starting symmetry unless such an order lowers it. All this is at 0 K, for perfectly ordered crystals, without zero-point energy, spin–orbit coupling or a Hubbard U. VASP gives the energies, forces and stresses, and our own optimiser moves the atoms and the cell, with the stress corrected for the finite cutoff.", "caveats": ["The ground state's runs didn't search the filling of the open d or f shell, so a state of lower energy, perhaps with a gap, may have been missed."]}, "caution": "Some of these results are doubtful; see the notes after them.", "values": {"volume_Å3_per_atom": 25.86, "density_g_per_cm3": 5.57, "formation_energy_eV_per_atom": -1.031, "band_gap_eV": 0.0, "magnetic_order": "ferrimagnetic", "net_spin_moment_μB_per_formula_unit": 0.0, "largest_atomic_spin_moment_μB": 6.81}, "structure": {"origin_choice": 2, "cell": {"a": 12.833, "b": 21.164, "c": 21.331}, "sites": [["Eu", "8a", 0.125, 0.125, 0.125], ["Eu", "8b", 0.125, 0.125, 0.625], ["Eu", "16g", 0.125, 0.125, 0.373], ["Ga", "32h", 0.0846, 0.3044, 0.2497], ["Ga", "32h", 0.1235, 0.2606, 0.7505], ["Se", "32h", 0.0013, 0.2501, 0.3383], ["Se", "32h", 0.0013, 0.2503, 0.6623], ["Se", "32h", -0.0042, 0.3423, 0.4988], ["Se", "32h", 0.0161, 0.0851, 0.7512]], "relaxed_in": "optB86b-vdW", "starting_structure": "a measured one from the Crystallography Open Database", "before_relaxation": {"space_group": "Fddd", "origin_choice": 2, "cell": {"a": 12.736, "b": 21.336, "c": 21.579}, "sites": [["Eu", "8a", 0.125, 0.125, 0.125], ["Eu", "8b", 0.125, 0.125, 0.625], ["Eu", "16g", 0.125, 0.125, 0.3731], ["Ga", "32h", 0.0842, 0.3044, 0.2498], ["Ga", "32h", 0.1233, 0.2614, 0.7506], ["Se", "32h", 0.0012, 0.2502, 0.3352], ["Se", "32h", 0.0014, 0.2502, 0.665], ["Se", "32h", 0.0008, 0.3432, 0.4986], ["Se", "32h", 0.0148, 0.0813, 0.751]]}}, "measured": ["Measured at an unlisted temperature: a = 12.736 Å, b = 21.336 Å and c = 21.579 Å (Revue de Chimie Minerale 18, 277, 1981; COD 1537039). The relaxed volume is 1.2% smaller. In the measured cell, the relaxed fractional coordinates put every atom within 0.09 Å of its measured place."], "notes_on_the_results": {"notes": ["Relaxed EuGa₂Se₄: space group Fddd, 56 atoms in the primitive cell, 25.86 Å³ per atom, 5.57 g/cm³", "Neighbours: Eu1, Eu2 and Eu3 have 8 Se at 3.14 to 3.21 Å. Ga1 and Ga2 have 4 Se at 2.41 to 2.47 Å [GaSe₄, with angles of 99 to 123°]. Se1 and Se2 have 2 Ga at 2.46 to 2.47 Å (80 to 81° apart) and 2 Eu at 3.17 to 3.21 Å. Se3 and Se4 have 2 Ga at 2.41 to 2.47 Å (108 to 109° apart) and 2 Eu at 3.14 to 3.15 Å. The shortest Ga–Ga distance is 3.17 Å and Eu–Ga 3.92 Å.", "Formation energy: −1.031 eV per atom, from bcc Eu (space group Im-3m, antiferromagnetic in optB86b-vdW), α-Ga (space group Cmce) and trigonal Se (space group P3_121).", "Magnetism: undecided, since a doubled cell would be over our limit of 80 atoms, and so no order that alternates from cell to cell was tried. The results here are for the lowest order that was found without doubling the cell, which is ferrimagnetic, with no net moment. There too, the lowest states are too close to rank with confidence. Its opposed Eu moments are equal, as in an antiferromagnet, and it counts as ferrimagnetic only because no symmetry relates their sites. Spins are opposed in all of the Eu1–Eu3 pairs at 5.29 Å and in all of the Eu2–Eu3 pairs at 5.38 Å. The pairs that Se bridges at over 140° are Eu–Se–Eu at 6.19 Å (150 to 152°), all opposed. The moments within atomic spheres, whose radii are about 0.4 of each atom's shortest bond and so grow with it, are Eu1 6.81, Eu2 6.81, Eu3 −6.81 μB.", "This is the lowest state found from seven collinear starts. On the structure relaxed from parallel spins, rougher runs with fewer k-points give the states these energies in meV per Eu, by the share of pairs that are opposed: this order (all of Eu1–Eu3 at 5.29 Å, all of Eu2–Eu3 at 5.38 Å, all of Eu1–Eu3 at 6.19 Å and all of Eu2–Eu3 at 6.19 Å), −1.0; all of Eu1–Eu3 at 5.29 Å, all of Eu2–Eu3 at 5.38 Å, none of Eu1–Eu3 at 6.19 Å and none of Eu2–Eu3 at 6.19 Å, −0.9; all of Eu1–Eu3 at 5.29 Å, none of Eu2–Eu3 at 5.38 Å, all of Eu1–Eu3 at 6.19 Å and none of Eu2–Eu3 at 6.19 Å, −0.7; parallel, 0. With the full k-points, and relaxed only where that promised a gain, this state lies 1.2 meV per Eu below parallel spins. Relaxing this order promised next to no gain, so its structure is the one to which the parallel start relaxed. The list leaves out further states, from −0.5 up.", "Band gap (optB86b-vdW): none, or under 0.05 eV, as the valence and conduction bands touch or nearly do. The density of states at the Fermi level, averaged over about 0.1 eV, is 0.21 per eV per atom. Its spin polarisation is 32%, in favour of the spin of the positive moments. It isn't a half-metal: the spin of the positive moments has a gap of 1.65 eV, but the Fermi level lies 0.28 eV above it. But optB86b-vdW puts europium's filled 4f states too high, which often closes a gap, and makes what is said of the two spins unreliable. The electrons here nearly fill whole bands, so the real crystal may well be a semiconductor."], "on_the_method": {"caveats": ["The density of states at the Fermi level, averaged over about 0.1 eV, is 0.21 per eV per atom. Its spin polarisation is 32%, in favour of the spin of the positive moments. It isn't a half-metal: the spin of the positive moments has a gap of 1.65 eV, but the Fermi level lies 0.28 eV above it. But optB86b-vdW puts europium's filled 4f states too high, which often closes a gap, and makes what is said of the two spins unreliable."]}}, "run_times": {"this_calculation": ["The learned potential PET-OMat, first guess at the structure, which DFT may not use (56 atoms): 11 s on 4 vCPUs (AMD EPYC).", "VASP, optB86b-vdW single point, 12 runs (56 atoms, spin-polarised): from 16 min (4 k-points, light settings) to 1.9 h (32 k-points) on 32 vCPUs, summing to 14 h.", "The learned potential PET-OMat, finite-difference Hessian to precondition DFT's relaxation, 2 runs (56 atoms): 13 to 15 s each on 4 vCPUs (AMD EPYC).", "VASP, optB86b-vdW relaxation, 2 runs (56 atoms, 16 k-points, spin-polarised): 4.2 h (4 steps) and 6.7 h (7 steps) on 32 vCPUs.", "VASP, optB86b-vdW single point with band energies (56 atoms, 32 k-points, bands at 60 k-points, spin-polarised): 6.6 h on 32 vCPUs (AMD EPYC).", "Together these used 1005 vCPU-hours."]}}